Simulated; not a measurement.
{"formula": "BaNbS4", "space_group": "C2/c", "property": "phonon spectrum", "method": {"name": "harmonic phonons by finite displacements in r²SCAN+rVV10", "program": "Our DFT code for the forces and phonopy 4.13 for the interpolation, with our own scripts for the force constants and sums", "known_error": "In our tests of r²SCAN, 11 of 136 crystals with a measured structure had an imaginary mode, and in 7 crystals whose lowest mode was at 20i to 73i cm⁻¹, VASP's lay within 9 cm⁻¹ of it."}, "notes": ["The force constants are from frozen waves at 6 distinct wavevectors, on a superlattice that is at least 12 Å across.", "The electrons are smeared by 0.15 eV, which weakens any anomaly that comes from the Fermi surface.", "The zone's boundary is listed only where a wave doubles the cell.", "In a metal an imaginary mode can depend on the functional: in our test on a compound without moments, one of about 70i cm⁻¹ in r²SCAN was a real 75 in PBEsol.", "The k-points can move a metal's low modes far: in our tests a denser mesh raised one by half in one metal, and made a large imaginary one real in another.", "The dispersion's lines are in the reciprocal axes of the conventional cell, and run from Γ up to the wave that doubles the primitive cell. A point with * is interpolated, which is least sure for the lowest branches, and can make a real mode imaginary.", "A negative frequency is an imaginary one.", "Wavevectors q are in the reciprocal axes of the conventional cell. After ≡ comes the shortest equivalent one."], "caution": "Some of these results are doubtful; see the notes after them.", "values": {"has_imaginary_modes": true, "most_imaginary_frequency_cm-1": -101, "most_imaginary_at": "q = (1, 0, 0) ≡ (0, 1, 0)", "highest_frequency_cm-1": 515, "optical_frequencies_at_gamma_cm-1": [-81, 67, 67, 73, 80, 86, 87, 104, 118, 122, 135, 150, 153, 157, 161, 179, 179, 185, 187, 229, 236, 251, 269, 271, 294, 305, 305, 353, 359, 370, 408, 513, 513], "frequencies_at_zone_boundary_cm-1": {"q = (1, 0, 0) ≡ (0, 1, 0)": [-101, 22, 50, 54, 60, 64, 69, 69, 76, 96, 102, 114, 124, 124, 147, 159, 162, 163, 170, 180, 181, 187, 229, 243, 249, 268, 273, 290, 295, 310, 361, 367, 374, 408, 512, 514], "q = (1/2, 1/2, 0)": [-75, 42, 46, 48, 65, 68, 71, 93, 96, 98, 99, 105, 114, 124, 146, 158, 159, 160, 178, 182, 185, 187, 229, 238, 250, 271, 271, 294, 299, 304, 356, 360, 363, 420, 512, 513], "q = (1, 0, 1/2) ≡ (0, 1, 1/2)": [18, 18, 58, 58, 70, 70, 82, 82, 89, 89, 106, 106, 126, 126, 134, 134, 170, 170, 182, 182, 190, 190, 236, 236, 264, 264, 284, 284, 292, 292, 364, 364, 377, 377, 512, 512], "q = (1/2, 1/2, 1/2)": [48, 50, 51, 59, 63, 69, 71, 88, 90, 97, 102, 110, 115, 119, 136, 136, 173, 175, 184, 185, 188, 192, 230, 239, 263, 266, 283, 283, 294, 295, 359, 362, 381, 382, 510, 514], "q = (0, 0, 1/2)": [52, 52, 63, 63, 74, 74, 75, 75, 78, 78, 102, 102, 127, 127, 134, 134, 175, 175, 181, 181, 189, 189, 235, 235, 262, 262, 284, 284, 294, 294, 363, 363, 376, 376, 512, 512]}, "dispersion_cm-1": {"(ζ, 0, 0)": {"ζ = 0": [-81, 0, 0, 0, 67, 67, 73, 80, 86, 87, 104, 118, 122, 135, 150, 153, 157, 161, 179, 179, 185, 187, 229, 236, 251, 269, 271, 294, 305, 305, 353, 359, 370, 408, 513, 513], "ζ = 1/2*": [-75, 40, 42, 57, 64, 69, 73, 92, 94, 97, 99, 104, 115, 125, 147, 159, 159, 160, 177, 182, 186, 186, 228, 239, 250, 271, 272, 294, 299, 304, 355, 361, 363, 419, 512, 513], "ζ = 1": [-101, 22, 50, 54, 60, 64, 69, 69, 76, 96, 102, 114, 124, 124, 147, 159, 162, 163, 170, 180, 181, 187, 229, 243, 249, 268, 273, 290, 295, 310, 361, 367, 374, 408, 512, 514]}, "(0, ζ, 0)": {"ζ = 0": [-81, 0, 0, 0, 67, 67, 73, 80, 86, 87, 104, 118, 122, 135, 150, 153, 157, 161, 179, 179, 185, 187, 229, 236, 251, 269, 271, 294, 305, 305, 353, 359, 370, 408, 513, 513], "ζ = 1/2*": [-92, 17, 31, 41, 60, 66, 70, 76, 82, 92, 102, 116, 123, 129, 148, 156, 161, 162, 175, 179, 185, 186, 229, 239, 249, 269, 272, 295, 296, 310, 360, 360, 372, 408, 512, 514], "ζ = 1": [-101, 22, 50, 54, 60, 64, 69, 69, 76, 96, 102, 114, 124, 124, 147, 159, 162, 163, 170, 180, 181, 187, 229, 243, 249, 268, 273, 290, 295, 310, 361, 367, 374, 408, 512, 514]}, "(0, 0, ζ)": {"ζ = 0": [-81, 0, 0, 0, 67, 67, 73, 80, 86, 87, 104, 118, 122, 135, 150, 153, 157, 161, 179, 179, 185, 187, 229, 236, 251, 269, 271, 294, 305, 305, 353, 359, 370, 408, 513, 513], "ζ = 1/4*": [-57, 30, 39, 48, 69, 73, 78, 84, 87, 89, 101, 102, 123, 133, 140, 148, 170, 170, 178, 181, 183, 188, 231, 236, 253, 270, 270, 288, 303, 305, 357, 360, 368, 398, 513, 513], "ζ = 1/2": [52, 52, 63, 63, 74, 74, 75, 75, 78, 78, 102, 102, 127, 127, 134, 134, 175, 175, 181, 181, 189, 189, 235, 235, 262, 262, 284, 284, 294, 294, 363, 363, 376, 376, 512, 512]}}, "density_of_states": {"bin_width_cm-1": 40, "percent_of_modes": [3, 16, 14, 10, 16, 5, 8, 9, 3, 7, 2, 0, 6], "percent_imaginary": 2.0}, "mean_frequency_cm-1": null, "zero_point_energy_meV_per_atom": null, "vibrational_entropy_J_per_K_mol_atoms": null, "isochoric_heat_capacity_J_per_K_mol_atoms": null}, "structure": {"cell": {"a": 7.408, "b": 13.67, "c": 6.002, "beta": 96.2}, "sites": [["Ba", "4e", 0, 0.1314, 0.25], ["Nb", "4e", 0, 0.5379, 0.25], ["S", "8f", 0.0916, 0.2911, 0.6314], ["S", "8f", 0.2297, 0.4502, 0.0897]], "relaxed_in": "r²SCAN+rVV10", "starting_structure": "a calculated one from the Alexandria database"}, "ground_state": {"method": "r²SCAN+rVV10", "program": "our DFT code", "energy_above_hull_meV_per_atom": 129, "magnetic_order": "none"}, "notes_on_the_results": {"notes": ["The imaginary modes weren't calculated again with more k-points, although too few can make one where the bands are steep.", "There are imaginary modes at 3 of the 6 wavevectors that were calculated. The lowest calculated mode is 101i cm⁻¹ at the zone-boundary point q = (1, 0, 0) ≡ (0, 1, 0). It has 82% of its kinetic energy on Nb and 17% on S. Nb moves furthest. So the crystal, as calculated, would distort at 0 K, unless zero-point motion prevents it. Heat can make such a structure stable, which harmonic phonons can't show.", "The sums over the modes don't count as values, since they need every mode to be real. With every imaginary mode, which is 2.0% of all, taken as a real one of the same size, the sums over the zone give a mean frequency of 199 cm⁻¹, a zero-point energy of 36.9 meV per atom, and at 298 K an entropy of 33.0 and a heat capacity of 22.6 J/(K·mol of atoms). The lowest gap in the spectrum runs from 193 to 228 cm⁻¹.", "It's calculated as a metal, without LO–TO splitting, so if the real crystal has a gap, the top of each band of modes may be too low."]}, "run_times": {"this_property": ["Our DFT code, r²SCAN+rVV10 single point, 85 runs: from 9 s (12 atoms, 256 k-points) to 81 s (24 atoms, 128 k-points) on 16 vCPUs, summing to 62 min.", "phonopy, phonon spectrum and thermal properties from given force constants (12 atoms): 2 s on 4 vCPUs (Intel Xeon).", "phonopy, phonon density of states from given force constants (12 atoms): 2 s on 4 vCPUs (Intel Xeon).", "phonopy, phonon dispersion from given force constants (12 atoms): 2 s on 4 vCPUs (Intel Xeon).", "Together these used 17 vCPU-hours."]}}